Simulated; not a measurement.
{"material": "amorphous SiO₂/largely crystalline HfO₂ with an oxide layer of W", "family": "dipole layers between amorphous silica and largely crystalline hafnia", "design": {"dopant": "W", "codopant": null, "share": 50}, "added_cations_1e14_per_cm2": {"W": 7.26}, "method": "Learned potentials made this structure. NEP89 quenched the two films, and PET-MAD relaxed them, and then, with every mass set to 25 u, melted the middle of the stack at 5000 K, held it at 3200 K for 4.5 ps, cooled it to 1400 K in 9 ps and then to 100 K, and relaxed it. r²SCAN at 500 eV (PAW, Γ point, dipole correction) then relaxed it for up to 12 steps, towards 0.12 eV/Å. Atoms tagged 0 stayed where the potentials put them, and those tagged 2 moved as one body. The undoped stacks' and crystalline oxides' values were calculated beforehand in the DFT code, with the same PAW files. A threshold shift is the vacuum step of a blank, which is the same stack with a layer of HfO₂, less this stack's.", "check_against_measurements": "This method missed its check: for six elements, differences between mean shifts were 0.32 V off, where 0.25 was allowed and predicting no change gives 0.44. That supports a large change's direction, and not its size. The other quantities are unchecked. No measured shift was compared for W.", "limits": "There is no silicon channel, gate metal or fixed charge, and the layer was put at the interface by hand. The potentials have no explicit long-range electrostatics. PET-MAD's energies favour large dipoles more than r²SCAN's do, so it probably exaggerates differences between layers. The slab's free faces can set its gap. The melt's height is fixed by an assumed volume for each oxide, which the added thickness mostly repeats.", "note": "This is one small glass. Its step scatters from glass to glass by 0.6 to 1.2 V, depending on the layer, so only the mean of many is a prediction. A state's shares are as the DFT code divides it among the atoms, and another division would give other shares.", "zero_of_the_shifts": "The blank only adds HfO₂ to HfO₂, which should shift nothing, yet its vacuum step lies 0.26 ± 0.05 V from that of the stack with no layer, for an unknown cause. So the zero of these shifts is unsure by about that much, and those from the blank were mostly more negative than the measured ones. This layer's mean shift is negative from the blank and positive from the stack with no layer, so the calculation doesn't show which way it moves a threshold.", "threshold_shift_of_all_cells_V": {"mean": -0.239, "standard_error": 0.08, "cells": 127, "mean_from_the_stack_with_no_layer": 0.022}, "r2SCAN": {"vacuum_step_hafnia_less_silica_eV": -1.905, "slab_gap_eV": 3.288, "highest_filled_state_shares": {"O": 0.97, "Si": 0.0, "Hf": 0.01, "W": 0.03}, "lowest_empty_state_shares": {"O": 0.37, "Si": 0.01, "Hf": 0.02, "W": 0.6}, "threshold_shift_V": 0.228, "largest_force_left_eV_per_angstrom": 0.116, "dopants": {"W": {"effective_coordination_number": 4.21, "oxygen_bond_angstrom": 1.821, "share_of_its_oxygens_on_Si": 0.07, "share_of_its_oxygens_on_Hf": 0.34}}, "Si_O_Si_bridges": 47, "oxygens_on_one_Si": 2, "O_O_bonds": 0}, "structure_from_the_learned_potentials": {"cell_angstrom": [10.5, 10.5, 31.0], "elements": "O O O O Si O O Si Si Si O O Si O O O O Si Si O O O O O Si Si O Si O O O O O Si Si Si O Si Si Si Si O O O O O O Si O O O O O O O O O O Si Si Si O O Si O O Si O O O Si O O O Hf O O Hf O O O Hf O O Hf O Hf Hf O O O O Hf Hf Hf O O O Hf Hf O O O O O O O Hf Hf Hf Hf O O Hf Hf O O O O Hf O O Hf Hf O Hf O Hf O O O Hf O O O O O O Hf O O O O O W O O O W W O O O O O O O W O O O O O O W O O O O O W O O W W O", "tags": "01001011111001110110111010011010100000000111001001101010000100000110111021211212122221222112111221122222221111111222111112112112121212122222121111111111111111111111111111111111", "positions_angstrom": [[6.782, 2.084, 7.554], [9.772, 8.398, 10.694], [2.41, 1.189, 8.351], [6.141, 0.869, 5.314], [1.569, 6.365, 11.901], [6.708, 7.78, 6.582], [5.414, 7.258, 12.311], [0.152, 1.086, 11.474], [10.421, 5.285, 9.82], [6.461, 8.455, 12.111], [2.546, 3.355, 12.074], [4.824, 8.987, 5.435], [7.979, 6.825, 7.0], [4.836, 1.947, 11.992], [4.796, 6.053, 10.004], [1.08, 6.285, 10.36], [10.348, 5.186, 8.236], [2.511, 0.35, 9.725], [8.611, 7.48, 9.979], [9.706, 1.882, 7.956], [1.573, 1.177, 10.716], [9.607, 8.242, 13.438], [7.295, 8.003, 10.777], [5.014, 4.557, 7.751], [5.24, 0.674, 11.098], [10.426, 5.354, 6.62], [1.465, 5.712, 6.168], [0.963, 3.666, 11.965], [2.068, 9.326, 9.415], [2.702, 5.34, 8.446], [8.993, 5.925, 10.317], [10.083, 3.88, 6.064], [0.113, 2.375, 12.471], [9.359, 0.531, 8.79], [7.016, 2.098, 5.941], [4.957, 0.007, 6.042], [5.346, 5.989, 5.492], [6.513, 0.741, 8.411], [1.21, 9.049, 8.074], [5.143, 7.518, 6.102], [9.977, 2.309, 6.41], [5.861, 9.936, 11.901], [0.244, 10.246, 12.338], [0.313, 3.856, 10.464], [9.336, 6.486, 6.125], [7.905, 10.429, 8.429], [3.94, 0.13, 10.358], [2.366, 6.455, 7.319], [0.948, 1.643, 6.075], [5.786, 4.088, 21.656], [6.223, 1.168, 9.922], [7.331, 5.355, 7.19], [1.307, 7.861, 12.387], [8.602, 1.874, 5.601], [4.007, 3.558, 9.977], [1.222, 7.476, 7.864], [6.362, 3.542, 5.541], [3.753, 7.246, 6.965], [2.174, 0.802, 6.755], [4.655, 6.036, 11.639], [5.979, 4.816, 6.47], [10.334, 9.829, 8.35], [5.356, 10.391, 7.64], [4.13, 4.898, 9.067], [1.809, 9.721, 6.727], [3.126, 6.186, 12.048], [4.091, 3.326, 11.606], [3.577, 0.885, 5.934], [9.478, 0.936, 10.36], [5.02, 4.544, 12.171], [10.462, 8.692, 12.141], [8.545, 7.534, 8.32], [7.511, 5.434, 23.86], [0.659, 4.294, 19.811], [2.259, 6.553, 24.156], [2.14, 9.377, 21.694], [9.888, 3.672, 17.643], [9.261, 1.302, 24.157], [9.204, 9.306, 21.815], [7.509, 7.96, 23.667], [6.645, 7.698, 17.901], [4.009, 3.97, 25.256], [4.001, 2.713, 23.673], [5.76, 7.926, 25.619], [2.259, 1.305, 24.158], [2.417, 6.122, 18.196], [5.761, 6.552, 24.151], [4.009, 9.219, 25.254], [2.262, 5.119, 25.686], [0.382, 9.615, 19.89], [5.775, 10.309, 18.269], [0.506, 7.96, 23.67], [7.488, 8.057, 21.61], [2.132, 0.27, 20.024], [3.92, 2.94, 21.306], [5.763, 5.118, 25.68], [0.508, 2.711, 23.675], [7.467, 9.414, 19.946], [5.843, 0.266, 20.359], [5.761, 1.302, 24.156], [9.26, 2.675, 25.628], [2.257, 7.927, 25.626], [5.76, 10.366, 25.683], [2.261, 10.368, 25.684], [4.009, 0.188, 23.864], [7.509, 2.71, 23.672], [9.093, 4.026, 21.33], [9.39, 5.663, 20.156], [7.443, 2.874, 21.61], [0.583, 2.944, 21.505], [3.947, 8.374, 21.611], [2.263, 6.857, 22.007], [2.393, 2.22, 19.459], [0.509, 9.215, 25.255], [7.51, 9.215, 25.253], [9.261, 10.365, 25.684], [3.97, 4.477, 19.898], [0.044, 1.73, 19.906], [5.751, 6.805, 22.069], [9.172, 0.235, 20.395], [9.3, 6.777, 22.0], [7.51, 0.185, 23.866], [2.322, 5.674, 20.282], [5.633, 5.655, 20.348], [9.259, 7.924, 25.622], [0.488, 8.217, 21.581], [2.276, 4.14, 21.749], [7.512, 3.968, 25.252], [5.675, 1.541, 22.024], [9.259, 5.118, 25.682], [3.966, 10.037, 20.219], [0.51, 3.967, 25.259], [2.215, 1.556, 21.896], [5.759, 2.678, 25.624], [5.802, 9.299, 21.808], [0.51, 0.184, 23.865], [0.512, 5.432, 23.866], [2.259, 2.677, 25.629], [9.262, 6.551, 24.153], [4.001, 7.962, 23.67], [9.299, 1.547, 22.066], [4.009, 5.436, 23.865], [7.499, 6.557, 20.251], [7.143, 8.59, 13.578], [7.178, 9.317, 17.869], [4.056, 7.018, 20.138], [6.66, 4.266, 19.134], [8.939, 5.988, 18.219], [0.729, 2.737, 18.224], [1.979, 6.47, 16.503], [5.267, 4.274, 16.776], [0.799, 5.133, 12.682], [8.077, 4.704, 15.729], [8.614, 7.408, 15.772], [3.737, 2.776, 14.596], [9.06, 9.91, 18.223], [0.361, 1.196, 17.446], [5.811, 2.988, 18.1], [5.08, 2.12, 19.654], [3.114, 5.318, 15.641], [7.427, 9.705, 16.104], [2.016, 9.963, 18.034], [7.575, 1.496, 20.154], [8.63, 0.318, 13.93], [9.12, 5.846, 16.432], [2.528, 7.96, 15.885], [0.387, 5.705, 15.81], [1.949, 3.398, 16.97], [4.241, 2.133, 17.235], [10.226, 9.654, 15.811], [8.563, 9.269, 14.601], [7.077, 2.081, 17.441], [0.533, 6.839, 20.109], [3.649, 3.491, 16.129], [0.324, 9.541, 17.519], [0.459, 7.778, 17.501]]}, "structure_after_r2SCAN": {"cell_angstrom": [10.5, 10.5, 31.0], "elements": "O O O O Si O O Si Si Si O O Si O O O O Si Si O O O O O Si Si O Si O O O O O Si Si Si O Si Si Si Si O O O O O O Si O O O O O O O O O O Si Si Si O O Si O O Si O O O Si O O O Hf O O Hf O O O Hf O O Hf O Hf Hf O O O O Hf Hf Hf O O O Hf Hf O O O O O O O Hf Hf Hf Hf O O Hf Hf O O O O Hf O O Hf Hf O Hf O Hf O O O Hf O O O O O O Hf O O O O O W O O O W W O O O O O O O W O O O O O O W O O O O O W O O W W O", "tags": "01001011111001110110111010011010100000000111001001101010000100000110111021211212122221222112111221122222221111111222111112112112121212122222121111111111111111111111111111111111", "positions_angstrom": [[6.782, 2.084, 7.554], [9.544, 8.36, 10.843], [2.41, 1.189, 8.351], [6.141, 0.869, 5.314], [1.361, 6.362, 11.915], [6.708, 7.78, 6.582], [5.016, 7.479, 12.164], [0.078, 1.031, 11.504], [10.303, 5.265, 9.814], [6.269, 8.455, 12.002], [2.491, 3.331, 12.047], [4.824, 8.987, 5.435], [7.979, 6.825, 7.0], [4.848, 2.028, 12.016], [4.745, 6.079, 9.984], [0.872, 6.341, 10.38], [10.348, 5.186, 8.236], [2.497, 0.342, 9.731], [8.484, 7.435, 9.987], [9.706, 1.882, 7.956], [1.501, 1.055, 10.752], [9.372, 8.268, 13.618], [7.093, 7.898, 10.707], [5.014, 4.557, 7.751], [5.237, 0.754, 11.103], [10.426, 5.354, 6.62], [1.465, 5.712, 6.168], [0.903, 3.635, 11.949], [2.107, 9.312, 9.393], [2.702, 5.34, 8.446], [8.844, 5.864, 10.278], [10.083, 3.88, 6.064], [0.069, 2.343, 12.465], [9.359, 0.531, 8.79], [7.016, 2.098, 5.941], [4.957, 0.007, 6.042], [5.346, 5.989, 5.492], [6.513, 0.741, 8.411], [1.21, 9.049, 8.074], [5.143, 7.518, 6.102], [9.977, 2.309, 6.41], [5.913, 10.018, 11.878], [0.02, 10.23, 12.434], [0.259, 3.849, 10.452], [9.336, 6.486, 6.125], [7.905, 10.429, 8.429], [3.918, 0.198, 10.408], [2.366, 6.455, 7.319], [0.948, 1.643, 6.075], [4.794, 4.009, 21.941], [6.198, 1.217, 9.904], [7.331, 5.355, 7.19], [1.058, 7.805, 12.524], [8.602, 1.874, 5.601], [4.005, 3.57, 9.987], [1.222, 7.476, 7.864], [6.362, 3.542, 5.541], [3.753, 7.246, 6.965], [2.174, 0.802, 6.755], [4.46, 6.11, 11.59], [5.979, 4.816, 6.47], [10.334, 9.829, 8.35], [5.356, 10.391, 7.64], [4.13, 4.898, 9.067], [1.809, 9.721, 6.727], [2.918, 6.162, 11.936], [4.048, 3.379, 11.618], [3.577, 0.885, 5.934], [9.43, 0.924, 10.363], [4.89, 4.658, 12.199], [10.222, 8.669, 12.299], [8.545, 7.534, 8.32], [6.562, 5.325, 23.952], [-0.303, 4.161, 19.902], [1.31, 6.444, 24.249], [1.223, 9.263, 21.808], [9.411, 3.842, 17.468], [8.312, 1.192, 24.25], [8.3, 9.214, 21.892], [6.56, 7.851, 23.76], [5.859, 7.644, 17.9], [3.06, 3.86, 25.349], [3.052, 2.604, 23.766], [4.81, 7.817, 25.712], [1.31, 1.195, 24.25], [1.515, 5.841, 18.341], [4.812, 6.443, 24.244], [3.059, 9.109, 25.347], [1.313, 5.01, 25.779], [-0.485, 9.535, 19.978], [4.981, 10.27, 18.302], [-0.443, 7.85, 23.763], [6.578, 7.976, 21.687], [1.25, 0.185, 20.167], [3.038, 2.857, 21.518], [4.813, 5.008, 25.773], [-0.442, 2.601, 23.768], [6.572, 9.309, 20.023], [4.921, 0.119, 20.43], [4.811, 1.193, 24.249], [8.311, 2.565, 25.721], [1.308, 7.817, 25.718], [4.81, 10.257, 25.776], [1.311, 10.259, 25.777], [3.06, 0.078, 23.957], [6.56, 2.601, 23.765], [8.179, 3.944, 21.504], [8.429, 5.545, 20.24], [6.469, 2.808, 21.653], [-0.438, 2.861, 21.61], [3.023, 8.251, 21.703], [1.326, 6.746, 22.108], [1.473, 2.1, 19.369], [-0.44, 9.106, 25.348], [6.561, 9.105, 25.346], [8.311, 10.256, 25.777], [3.077, 4.346, 20.095], [-0.893, 1.681, 19.972], [4.808, 6.715, 22.172], [8.259, 0.146, 20.472], [8.344, 6.686, 22.089], [6.561, 0.076, 23.959], [1.386, 5.53, 20.406], [4.714, 5.524, 20.545], [8.31, 7.814, 25.715], [-0.432, 8.104, 21.681], [1.301, 4.008, 21.853], [6.562, 3.859, 25.345], [4.757, 1.421, 22.124], [8.31, 5.008, 25.775], [3.052, 9.877, 20.283], [-0.439, 3.857, 25.352], [1.301, 1.456, 21.925], [4.81, 2.568, 25.717], [4.879, 9.188, 21.897], [-0.439, 0.074, 23.958], [-0.437, 5.323, 23.959], [1.309, 2.568, 25.722], [8.313, 6.442, 24.246], [3.052, 7.853, 23.763], [8.365, 1.444, 22.142], [3.06, 5.327, 23.958], [6.544, 6.476, 20.328], [6.884, 8.326, 13.5], [6.376, 9.262, 17.855], [3.13, 6.878, 20.249], [5.953, 3.966, 19.678], [8.028, 5.772, 18.291], [-0.056, 2.649, 18.287], [1.348, 6.323, 16.626], [4.528, 4.258, 17.301], [0.679, 5.081, 12.69], [7.468, 4.619, 15.692], [8.062, 7.268, 15.878], [3.18, 2.779, 14.753], [8.215, 9.794, 18.319], [-0.608, 1.184, 17.526], [5.115, 2.848, 18.366], [4.144, 1.995, 19.82], [2.607, 5.246, 15.865], [6.756, 9.548, 16.092], [1.182, 9.966, 18.15], [6.636, 1.366, 20.255], [8.093, 0.171, 14.01], [8.503, 5.665, 16.53], [1.888, 7.881, 16.198], [-0.203, 5.728, 15.802], [1.298, 3.114, 16.952], [3.723, 1.975, 17.293], [9.588, 9.568, 15.97], [8.083, 9.12, 14.672], [6.458, 2.118, 17.628], [-0.415, 6.707, 20.228], [2.996, 3.369, 16.327], [-0.468, 9.408, 17.704], [-0.31, 7.667, 17.709]]}, "run_times": ["melt and quench of 2 cells with the learned potential PET-MAD, 64 runs (176 atoms): 2,266 to 5,828 s each on 4 vCPUs (AMD EPYC, Intel Xeon).", "r²SCAN relaxation, 126 runs (176 atoms): 113 to 816 s each on 16 vCPUs (AMD EPYC, Intel Xeon).", "HSE06 single point, 4 runs (176 atoms): 574 to 992 s each on 16 vCPUs (AMD EPYC, Intel Xeon).", "r²SCAN relaxation (176 atoms): 554 s on 16 vCPUs (AMD EPYC)."]}